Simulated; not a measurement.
{"fragment": "OOH", "formula": "HO2", "covered_by": "hfac*, 2 in the cell, or 1.3 a nm²", "abbreviations": {"hfac": "hexafluoroacetylacetonate, C5HO2F6"}, "face": "Rh(111)", "about": "Part of a network of reactions for the thermal atomic layer deposition of Rh on itself. The slab was cut from the crystal at rev-vdW-DF2's lattice (a = 3.811 Å), and is 6.6 Å thick, with its lowest 50% of atoms held. In rev-vdW-DF2's tests of this slab with Cl, CO and an adatom, a finer k-mesh than the energies' moved an energy of adsorption by up to 0.01 eV (0.6%), a wider cell (where the site was the same) by 0.04 eV (2.1%), and more held layers by 0.06 eV (3.0%), where the percentages are of those energies' mean size. The clean slab has no moment in rev-vdW-DF2, but r²SCAN+rVV10 has a magnetic state that is 3 meV an atom lower, which isn't used.", "method": "Plane-wave PAW DFT in our DFT code. rev-vdW-DF2 made the structures and vibrations, from starts that learned potentials proposed, and r²SCAN+rVV10, optB88-vdW and RPBE are single points on those structures. optB88-vdW is close kin to rev-vdW-DF2, so their agreement shows little. RPBE has no dispersion, so it binds large fragments too weakly, to the slab and to each other. A star marks what is adsorbed. Energies are electronic, with no zero-point energy unless they say so. PET-MAD ran with D3 dispersion. The slab is Rh100, with its lowest 50 atoms held, in a cell of 1.57 nm² by 25 Å, with a dipole correction. Its k-mesh is 2×2 shifted for structures and 3×3 for energies, which are extrapolated from a Gaussian smearing of 0.2 eV. Each energy had a search for lower electronic states. rev-vdW-DF2's also tested for a magnet, and the other methods have spin only where it found one. In a bond or a structure the slab's atoms are marked (s) and the layer's (l), and z is from the slab's highest atom under the layer alone. Atoms count as bonded within 1.22 times the sum of their covalent radii plus 0.1 Å, and hollows of different stacking aren't told apart. The layer's copies are spectators, and whatever the equation names is added to them. Every structure has that same count, which stay whole on the slab but are arranged anew, and its energy is taken against the layer alone, as its own search arranged it, which needn't be the lowest way. What is added can squeeze the spectators into the rest of a small cell, which can cost more than on a wide face at this coverage. Only a metal atom that is added, bare or in a complex, may bond to spectators, and not if one of its ligands is their like. Any other bond to one counts as another species, and so as another step. Whether such a layer would form, or last at a process's temperature, isn't tested here.", "the_layer_alone_in_rev-vdW-DF2": {"copies_by_their_bonds": {"C to 1 Rh (×3); O to 1 Rh; O to 2 Rh": 2}}, "known_errors": ["Against 9 binding energies of H, O and small molecules on Ru, Rh and Ir, derived from measurements, the mean absolute error was 0.33 eV (29% of the mean size) in rev-vdW-DF2, 0.49 (43%) in r²SCAN+rVV10, 0.33 (29%) in optB88-vdW and 0.29 (25%) in RPBE. In rev-vdW-DF2, all of them were too strong. RPBE's error is mostly that of NH₃ and two alkanes, which it binds too weakly or not at all. In rev-vdW-DF2, 7 differences between them of over 0.2 eV (0.61 on average) were 25% off, and 100% had the right sign. So rev-vdW-DF2 missed our pass mark (0.2 eV and 25%, with differences under 50% off and 85% right in sign). Trends between faces are barely tested. No measured case had a halogen, a precursor or a large ligand, or was on Mo or a compound.", "That check is of clean faces. Among spectators only two values were checked, water's binding among O on Ru and CO's barrier to burning among O on Rh (with 0.44 of a layer, against the measured 0.5), and the mean absolute error was 0.18 eV (20% of the mean size) in rev-vdW-DF2, 0.33 (37%) in r²SCAN+rVV10, 0.18 (21%) in optB88-vdW and 0.27 (30%) in RPBE. These are too few for a pass.", "A lower arrangement may exist. A fragment that is no step's reactant has seldom had such a start.", "Of 161 random states and tops on covered faces, a search twice as long from another seed found one lower by over 0.1 eV for 29 (18%), by 1.12 eV at most, and only a higher one for 25. It found one for 1 of the 2 that had none.", "In 14 random cases with no spin in the narrower cells, VASP's r²SCAN+rVV10 gave the saddles' heights over their two ends within 0.008 eV of this program's on average (1.0% of their mean size), and 0.04 eV at worst."], "search": "The learned potential PET-MAD relaxed 73 starts, and then 48 changes to the lowest. Some were set aside, as it broke up (23 starts). Another learned potential relaxed the lowest again. DFT relaxed 4 of the proposed structures.", "outcome": "No minimum was found in which it and the layer both stay whole, with no bond between them that would count as another species. In rev-vdW-DF2 the lowest of the starts that broke gave OH* + O*.", "run_times": ["a search for a fragment's layers with the learned potential PET-MAD (184 atoms): 4,902 s on 16 vCPUs (AMD EPYC).", "anneals by molecular dynamics, and relaxations with a learned potential, and not DFT (128 atoms): 99 s on one shared H100.", "relaxations with a learned potential, and not DFT, 2 runs (128 to 131 atoms): 1 to 2 s each on one shared H100.", "rev-vdW-DF2 relaxation of a slab in our DFT code, 8 runs (128 to 131 atoms): 282 to 669 s each on 16 vCPUs (AMD EPYC, Intel Xeon).", "rev-vdW-DF2 single point on a slab in our DFT code, with a search for lower electronic states, 3 runs (128 atoms): 104 to 2,424 s each on 16 vCPUs (AMD EPYC, Intel Xeon).", "a search for a fragment's poses with the learned potential PET-MAD (103 atoms): 483 s on 16 vCPUs (Intel Xeon).", "a search for a fragment's poses among spectators with the learned potential PET-MAD (131 atoms): 1,091 s on 16 vCPUs (Intel Xeon).", "r²SCAN+rVV10 single point on a slab in our DFT code, with a search for lower electronic states (128 atoms): 762 s on 16 vCPUs (Intel Xeon).", "optB88-vdW single point on a slab in our DFT code, with a search for lower electronic states (128 atoms): 548 s on 16 vCPUs (Intel Xeon).", "RPBE single point on a slab in our DFT code, with a search for lower electronic states (128 atoms): 91 s on 16 vCPUs (AMD EPYC)."]}